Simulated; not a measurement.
{"formula": "MgNiO3", "space_group": "Pnma", "property": "electric field gradients and quadrupole couplings", "method": {"name": "r²SCAN+U (U = 2.4 eV on Ni)", "program": "our DFT code", "known_error": "In our tests on 74 crystals, none a known magnet or with a U, 83 quadrupole couplings lay typically 10% from the measured ones, but small ones can be far off, and in four salts with nearly degenerate d orbitals Fe's Mössbauer splittings were mostly 1.6 to 3 times too large."}, "notes": ["The gradients are for atoms at rest. Vzz is the tensor's principal value of largest size. A coupling is the size of eQVzz/h, for the isotope's tabulated quadrupole moment Q (Stone, IAEA, INDC(NDS)-0833, 2021). A site's number counts its element's sites in the structure's order.", "The gradient at Ni is less sure than the known error says. In our repeats of gradients over 0.3 × 10²¹ V/m² that passed our other checks, our DFT code's and VASP's sizes differed by over a quarter at 17 of 48 sites of Ni and 12 of 44 of Ir, against 4% of all others.", "The remaining notes are on the crystal's structure and ground state.", "In a compound of low-spin Fe, Co or Ni without moments, the gap in r²SCAN+U can be too wide as well as too narrow."], "caution": "Some of these results are doubtful; see the notes after them.", "structure": {"cell": {"a": 5.105, "b": 7.073, "c": 4.861}, "sites": [["Mg", "4c", 0.0731, 0.25, 0.4749], ["Ni", "4a", 0, 0, 0], ["O", "4c", 0.4451, 0.25, 0.6305], ["O", "8d", 0.1981, 0.5681, 0.6912]], "relaxed_in": "r²SCAN+U (U = 2.4 eV on Ni)", "starting_structure": "a guess, made by putting other elements into a known structure and scaling its cell"}, "values": {"sites": {"Mg": {"Vzz_1e21_V_per_m2": 1.41, "asymmetry": 0.99, "isotope": "25Mg", "quadrupole_coupling_size_MHz": 6.79, "highest_NQR_line_MHz": 1.8}, "Ni": {"Vzz_1e21_V_per_m2": -2.05, "asymmetry": 0.93, "isotope": "61Ni", "quadrupole_coupling_size_MHz": 8.01, "highest_NQR_line_MHz": 4.55}, "O1": {"Vzz_1e21_V_per_m2": 14.0, "asymmetry": 0.77, "isotope": "17O", "quadrupole_coupling_size_MHz": 8.65, "highest_NQR_line_MHz": 2.38}, "O2": {"Vzz_1e21_V_per_m2": 14.5, "asymmetry": 0.6, "isotope": "17O", "quadrupole_coupling_size_MHz": 8.99, "highest_NQR_line_MHz": 2.54}}}, "ground_state": {"method": "r²SCAN+U", "program": "our DFT code", "energy_above_hull_meV_per_atom": 172, "magnetic_order": "none"}, "notes_on_the_results": {"notes": ["Where the asymmetry is near 1, Vzz's sign and axis say little.", "The remaining notes are on the crystal's structure and ground state.", "Another structure of this formula, one built by analogy with a form of MgMnO₃, in space group R-3, lies 94 meV per atom below the crystal."]}, "run_times": {"this_property": ["Our DFT code, r²SCAN+U single point with electric field gradients (20 atoms, 216 k-points): 31 s on 4 vCPUs (AMD EPYC)."]}}